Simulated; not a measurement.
{"formula": "BaMg(SO4)2", "space_group": "R-3", "property": "phonon spectrum", "method": {"name": "harmonic phonons by finite displacements in r²SCAN", "program": "The DFT code for the forces and phonopy 4.13 for the interpolation, with our own scripts for the force constants and sums", "known_error": "In our tests of r²SCAN on insulators without moments, the highest optical frequency at Γ, without any longitudinal shift, was typically 1.3% from the measured one (91 crystals) and the entropy at 298 K 1.2% (62), with nine in ten within about 6 and 4%, but one soft polar mode was 30% too low."}, "notes": ["The force constants are from frozen waves at 4 distinct wavevectors, on a superlattice that is at least 9 Å across.", "The LO–TO splitting is from Born charges and ε∞ found by perturbation theory with r²SCAN.", "The optical frequencies at Γ are without the shift of the longitudinal modes.", "On a superlattice under 10 Å across the displacements may be off by 5% or more, since it has few of the long waves on which they rest.", "The sums over the modes are given whether or not the crystal survives to each temperature, and leave out anharmonicity and thermal expansion.", "An instability between the calculated wavevectors could be missed, as could a weak one to a uniform strain.", "The Debye temperature is that of a Debye spectrum with the same mean frequency, and can lie far from the usual one, which rests on the sound waves.", "The dispersion's lines are in the reciprocal axes of the conventional cell, and run from Γ up to the wave that doubles the primitive cell. A point with * is interpolated, which is least sure for the lowest branches, and can make a real mode imaginary. At ζ = 0 the longitudinal modes have their shift for that direction. On a superlattice under 10 Å across, a low mode with * can be off by half or more, as one was in our test of HfVGe.", "Wavevectors q are in the reciprocal axes of the conventional cell.", "The remaining notes are on the crystal's structure and ground state.", "The gap in r²SCAN is typically 20 to 30% too narrow, by our tests."], "values": {"has_imaginary_modes": false, "highest_frequency_cm-1": 1223, "optical_frequencies_at_gamma_cm-1": [97, 97, 106, 140, 140, 152, 152, 189, 207, 207, 214, 260, 301, 301, 362, 455, 455, 471, 471, 590, 606, 634, 634, 636, 636, 1005, 1006, 1086, 1127, 1127, 1131, 1131, 1167], "highest_longitudinal_frequency_at_gamma_cm-1": 1220, "frequencies_at_zone_boundary_cm-1": {"q = (0, 1/2, 1)": [57, 76, 95, 119, 122, 126, 151, 154, 170, 182, 192, 199, 200, 211, 232, 298, 301, 354, 454, 461, 467, 476, 593, 597, 632, 642, 644, 645, 1002, 1005, 1090, 1105, 1133, 1154, 1171, 1222], "q = (0, 0, 3/2)": [63, 63, 75, 75, 89, 95, 136, 136, 170, 170, 185, 185, 192, 220, 259, 306, 306, 408, 463, 463, 464, 464, 607, 613, 631, 631, 639, 639, 1005, 1006, 1126, 1126, 1131, 1131, 1168, 1171], "q = (1/2, 0, 1/2)": [64, 77, 108, 118, 133, 136, 152, 158, 175, 182, 191, 192, 199, 200, 220, 295, 306, 355, 459, 460, 461, 471, 594, 598, 633, 636, 642, 655, 1002, 1005, 1102, 1102, 1131, 1155, 1176, 1215]}, "dispersion_cm-1": {"(ζ, 0, 0)": {"ζ = 0": [0, 0, 0, 97, 106, 115, 140, 140, 152, 159, 189, 207, 207, 214, 260, 301, 362, 368, 455, 456, 471, 471, 590, 606, 634, 634, 636, 654, 1005, 1006, 1086, 1127, 1127, 1131, 1167, 1220], "ζ = 3/4*": [54, 62, 81, 108, 118, 128, 142, 154, 158, 172, 184, 191, 203, 212, 244, 303, 331, 348, 460, 461, 467, 470, 588, 603, 633, 635, 639, 657, 1003, 1006, 1100, 1126, 1131, 1144, 1161, 1208], "ζ = 3/2": [57, 76, 95, 119, 122, 126, 151, 154, 170, 182, 192, 199, 200, 211, 232, 298, 301, 354, 454, 461, 467, 476, 593, 597, 632, 642, 644, 645, 1002, 1005, 1090, 1105, 1133, 1154, 1171, 1222]}, "(ζ, ζ, 0)": {"ζ = 0": [0, 0, 0, 97, 106, 115, 140, 140, 152, 159, 189, 207, 207, 214, 260, 301, 362, 368, 455, 456, 471, 471, 590, 606, 634, 634, 636, 654, 1005, 1006, 1086, 1127, 1127, 1131, 1167, 1220], "ζ = 1/3*": [60, 94, 95, 124, 131, 144, 158, 170, 171, 176, 180, 189, 192, 208, 212, 306, 326, 326, 457, 461, 467, 468, 596, 596, 633, 639, 641, 651, 1003, 1003, 1096, 1097, 1156, 1159, 1164, 1210], "ζ = 1/2": [57, 76, 95, 119, 122, 126, 151, 154, 170, 182, 192, 199, 200, 211, 232, 298, 301, 354, 454, 461, 467, 476, 593, 597, 632, 642, 644, 645, 1002, 1005, 1090, 1105, 1133, 1154, 1171, 1222]}, "(0, 0, ζ)": {"ζ = 0": [0, 0, 0, 97, 97, 140, 140, 140, 152, 152, 189, 207, 207, 217, 260, 301, 301, 407, 455, 455, 471, 471, 606, 614, 634, 634, 636, 636, 1005, 1006, 1127, 1127, 1131, 1131, 1167, 1173], "ζ = 3/4*": [37, 37, 46, 90, 90, 125, 137, 137, 159, 159, 191, 198, 198, 219, 259, 304, 304, 408, 457, 457, 469, 469, 607, 613, 632, 632, 638, 638, 1005, 1006, 1126, 1126, 1131, 1131, 1167, 1172], "ζ = 3/2": [63, 63, 75, 75, 89, 95, 136, 136, 170, 170, 185, 185, 192, 220, 259, 306, 306, 408, 463, 463, 464, 464, 607, 613, 631, 631, 639, 639, 1005, 1006, 1126, 1126, 1131, 1131, 1168, 1171]}}, "density_of_states": {"bin_width_cm-1": 100, "percent_of_modes": [9, 26, 8, 8, 11, 4, 13, 0, 0, 0, 8, 11, 3]}, "mean_frequency_cm-1": 492, "mean_frequency_by_element_cm-1": {"Ba": 89, "Mg": 304, "S": 693, "O": 516}, "debye_temperature_of_the_mean_frequency_K": 944, "widest_gap_cm-1": 343, "branch_groups": [{"branches": 15, "range_cm-1": [0, 260], "kinetic_energy_percent": {"O": 63, "Ba": 20, "S": 13}}, {"branches": 3, "range_cm-1": [295, 408], "kinetic_energy_percent": {"Mg": 77, "O": 20}}, {"branches": 4, "range_cm-1": [454, 476], "kinetic_energy_percent": {"O": 98}}, {"branches": 2, "range_cm-1": [587, 614], "kinetic_energy_percent": {"O": 79, "S": 21}}, {"branches": 4, "range_cm-1": [629, 658], "kinetic_energy_percent": {"O": 77, "S": 22}}, {"branches": 2, "range_cm-1": [1001, 1006], "kinetic_energy_percent": {"O": 99}}, {"branches": 6, "range_cm-1": [1085, 1223], "kinetic_energy_percent": {"O": 56, "S": 44}}], "zero_point_energy_meV_per_atom": 91.5, "vibrational_free_energy_meV_per_atom": {"50 K": 91, "100 K": 90, "200 K": 80, "298 K": 65, "600 K": -14, "1000 K": -170}, "vibrational_entropy_J_per_K_mol_atoms": {"50 K": 1.5, "100 K": 5.2, "200 K": 12.4, "298 K": 18.2, "600 K": 31.5, "1000 K": 43.0}, "isochoric_heat_capacity_J_per_K_mol_atoms": {"50 K": 3.2, "100 K": 7.7, "200 K": 13.0, "298 K": 16.3, "600 K": 21.4, "1000 K": 23.4}, "isochoric_specific_heat_at_298_K_J_per_g_K": 0.552, "mean_on_site_force_constant_N_per_m": {"Ba": 79, "Mg": 148, "S": 1267, "O": 371}, "rms_displacement_along_one_axis_at_298_K_Å": {"Ba": 0.098, "Mg": 0.085, "S": 0.077, "O": 0.101}, "rms_displacement_along_one_axis_at_0_K_Å": {"Ba": 0.04, "Mg": 0.052, "S": 0.041, "O": 0.061}, "rms_displacement_by_axis_at_298_K_Å": {"Ba": {"c": 0.112, "perpendicular to c": 0.09}, "Mg": {"c": 0.09, "perpendicular to c": 0.083}, "S": {"c": 0.084, "perpendicular to c": 0.073}, "O": {"c": 0.109, "perpendicular to c": 0.097}}}, "structure": {"cell": {"a": 4.903, "c": 21.958}, "sites": [["Ba", "3a", 0, 0, 0], ["Mg", "3b", 0, 0, 0.5], ["S", "6c", 0, 0, 0.2431], ["O", "6c", 0, 0, 0.3109], ["O", "18f", 0.0249, 0.2986, 0.2227]], "relaxed_in": "r²SCAN", "starting_structure": "a calculated one from the Alexandria database"}, "ground_state": {"method": "r²SCAN", "program": "dft", "energy_above_hull_meV_per_atom": 5, "magnetic_order": "none"}, "notes_on_the_results": {"notes": ["The zone's boundary is listed only where a wave doubles the cell. The softest mode there has 87% of its kinetic energy on Ba, and moves the atoms mostly along c. Ba moves furthest."]}, "run_times": {"this_property": ["r²SCAN single point, 15 runs (12 atoms, 128 k-points): 9 to 19 s each on 4 vCPUs (AMD EPYC), summing to 4.0 min.", "r²SCAN single point, 45 runs (24 atoms, 64 k-points): 7 to 16 s each on 16 vCPUs (AMD EPYC), summing to 8.4 min.", "r²SCAN DFPT permittivity and Born charges with their ground state (12 atoms, 81 k-points, further k-points of its own for the field's response): 9 s on 16 vCPUs (AMD EPYC).", "phonopy, phonon spectrum and thermal properties from given force constants (12 atoms): 7 s on 4 vCPUs (AMD EPYC).", "phonopy, phonon density of states from given force constants (12 atoms): 4 s on 4 vCPUs (AMD EPYC).", "phonopy, phonon dispersion from given force constants (12 atoms): 2 s on 4 vCPUs (AMD EPYC).", "Together these used 2.6 vCPU-hours."]}}